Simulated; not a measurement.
{"formula": "Mn3PdP2", "space_group": "Pmc2_1", "property": "relaxed structure and formation energy", "method": {"name": "r²SCAN", "program": "dft", "known_error": "On magnetic metals in our tests, it missed measured formation enthalpies by 0.08 eV per atom and volumes by 2% on average. Its competing phases and elements may have used any of our builds. Put on one zero, their energies agreed within 0.13 meV per atom in nine of ten, but about one magnetic run in fifty ended in another state."}, "notes": ["A learned potential took the relaxation's first steps, and DFT finished it. No distortion of lower symmetry was looked for, except any that an order of spins or orbitals brings, so the crystal may be unstable against one.", "The hull is built from a list of measured and predicted phases of these elements, in the same method. Most of those were relaxed by a learned potential and then loosely by DFT, which in a few left the potential's cell as it was.", "In our tests the cohesive energies of 22 transition metals missed by 0.4 eV per atom on average, and a compound carries its elements' errors in proportion.", "The states at the Fermi level are averaged over about 0.1 eV.", "A label such as Mn1 counts that element's sites, in the structure's order.", "Our list of phases has no other structure of this formula, so none was compared.", "r²SCAN can give a metal moments that are too large, or that the real one lacks, and can choose the wrong order.", "r²SCAN's large moments on Mn made several metals' volumes over 5% too large in our tests."], "structure": {"cell": {"a": 3.696, "b": 7.288, "c": 6.305}, "sites": [["Mn", "2a", 0, 0.0856, 0], ["Mn", "2a", 0, 0.3171, 0.3941], ["Mn", "2b", 0.5, 0.426, 0.0603], ["Pd", "2b", 0.5, 0.174, 0.6799], ["P", "2a", 0, 0.3854, 0.7756], ["P", "2b", 0.5, 0.142, 0.2819]], "relaxed_in": "r²SCAN", "before_relaxation": {"source": "a guess, made by putting other elements into another crystal's structure, and relaxing or resizing it with learned potentials", "space_group": "Pmc2_1", "cell": {"a": 3.709, "b": 7.255, "c": 6.212}, "sites": [["Mn", "2a", 0, 0.0833, 0], ["Mn", "2a", 0, 0.3131, 0.3876], ["Mn", "2b", 0.5, 0.4214, 0.0485], ["Pd", "2b", 0.5, 0.18, 0.6814], ["P", "2a", 0, 0.3921, 0.7624], ["P", "2b", 0.5, 0.1386, 0.2833]]}}, "values": {"formation_energy_eV_per_atom": -0.579, "energy_above_hull_meV_per_atom": 0, "cohesive_energy_eV_per_atom": 4.01, "band_gap_eV": 0.0, "states_at_fermi_level_per_eV_per_atom": 0.1, "unenhanced_sommerfeld_coefficient_mJ_per_K2_per_mol_of_atoms": 0.24, "density_g_per_cm3": 6.51, "volume_Å3_per_atom": 14.16, "magnetic_order": "ferrimagnetic", "kind_of_order_is_decided_in_this_method": true, "net_moment_μB_per_formula_unit": 5.02, "dimensions_of_bonding": 3, "is_polar": true, "nearest_neighbours_Å": {"Mn–P": 2.29, "Pd–P": 2.39}, "neighbours": {"Mn1": "5 P (3 at 2.60 and 2 at 2.84 Å), 4 Pd (2 at 2.81 and 2 at 2.88 Å) and 4 Mn (1 at 3.00, 1 at 3.01 and 2 at 3.12 Å)", "Mn2": "4 P (1 at 2.29, 2 at 2.35 and 1 at 2.46 Å), 2 Pd at 2.78 Å and 6 Mn at 2.83 to 3.01 Å [MnP₄ tetrahedron, angles 97 to 114°]", "Mn3": "5 P (1 at 2.50, 2 at 2.59 and 2 at 2.67 Å), 6 Mn (2 at 2.83, 2 at 2.91 and 2 at 3.12 Å) and 2 Pd at 3.01 and 3.02 Å", "Pd": "4 P (1 at 2.39, 2 at 2.48 and 1 at 2.52 Å) and 8 Mn at 2.78 to 3.02 Å [PdP₄ tetrahedron, angles 96 to 122°]", "P1": "7 Mn at 2.29 to 2.67 Å and 2 Pd at 2.48 Å", "P2": "7 Mn at 2.35 to 2.84 Å and 2 Pd at 2.39 and 2.52 Å"}, "shortest_distances_of_other_pairs_Å": {"Pd–Pd": 3.7}, "lowest_mixture_of_other_formulas": [{"formula": "MnP", "space_group": "Pnma", "share_of_atoms": 0.667, "formation_energy_eV_per_atom": -0.558, "structure_is_from": "the Materials Project"}, {"formula": "MnPd", "space_group": "P4/mmm", "share_of_atoms": 0.333, "formation_energy_eV_per_atom": -0.544, "structure_is_from": "the Materials Project"}], "energy_above_that_mixture_meV_per_atom": -25}, "notes_on_the_results": {"notes": ["Through its 5 P, Mn1 shares edges with 8 Mn and 4 Pd, and corners with 14 Mn (Mn–P–Mn 111 to 148°) and 2 Pd. Through its 4 P, Mn2 shares edges with 6 Mn and 2 Pd, and corners with 12 Mn (Mn–P–Mn 103 to 148°) and 4 Pd. Through its 5 P, Mn3 shares edges with 10 Mn and 2 Pd, and corners with 10 Mn (Mn–P–Mn 135 to 142°) and 6 Pd. Through its 4 P, Pd shares edges with 8 Mn, and corners with 12 Mn and 4 Pd (Pd–P–Pd 96 to 111°).", "The formation energy is relative to antiferromagnetic δ-Mn (lower in r²SCAN than its usual form), fcc Pd (ferromagnetic in r²SCAN, unlike the real metal; the moments lower that metal by about 10 meV per Pd atom) and black P (measured enthalpies usually start from red P or else from white P, which lies higher).", "The relaxed crystal is itself among the listed phases, one built by analogy with a form of Mn₃NiP₂.", "Its electrons could fill whole bands, but these overlap the next by at least 1.02 eV."]}, "run_times": {"relaxation_and_ground_state": ["The learned potential PET-OMat, first guess at the structure, which DFT may not use (12 atoms): 9 s on 4 vCPUs (Intel Xeon).", "r²SCAN single point, 2 runs (12 atoms, spin-polarised): 37 s (48 k-points) and 38 s (60 k-points) on 4 vCPUs (Intel Xeon).", "r²SCAN single point, 65 runs (spin-polarised): from 7 s (12 atoms, 270 k-points, light settings) to 73 s (24 atoms, 160 k-points, light settings) on 16 vCPUs, summing to 26 min.", "r²SCAN relaxation, 7 runs (spin-polarised): from 32 s (12 atoms, 240 k-points, 7 steps) to 91 s (24 atoms, 120 k-points, 7 steps) on 16 vCPUs, summing to 6.9 min.", "r²SCAN single point with band energies (12 atoms, 588 k-points, bands at 246 k-points, spin-polarised): 33 s on 16 vCPUs (AMD EPYC).", "Together these used 9.0 vCPU-hours."]}}